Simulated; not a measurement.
{"formula": "MgCoNiGa", "space_group": "F-43m", "property": "Bader charges", "method": {"name": "r²SCAN, with Bader's analysis of the density", "program": "our DFT code", "known_error": "In our tests on over 100 crystals, our DFT code's and VASP's mean charges of an element differed by 0.01 e in the median, and by about 0.3 e at most, in perchlorates, where our DFT code's match a calculation with all the electrons."}, "notes": ["A Bader charge is not an oxidation state: in a salt it's usually smaller, and in an alloy it also counts how the atoms share the space.", "Our own script averages the atoms' charges, and gives any maximum of the density on a bond between two like atoms of a non-metal or metalloid to those atoms.", "Electrons between the atoms, as in an electride, count as an atom's unless the density has a maximum there.", "The remaining notes are on the crystal's structure and ground state.", "r²SCAN puts the magnetic metals Cr, Fe and Co too low in energy beside many of their compounds, so one that has been made can seem unstable, most of all where that element is among its competing phases.", "r²SCAN can give a metal moments that are too large, or that the real one lacks, and can choose the wrong order."], "structure": {"cell": {"a": 5.863}, "sites": [["Mg", "4a", 0, 0, 0], ["Co", "4c", 0.25, 0.25, 0.25], ["Ni", "4d", 0.75, 0.75, 0.75], ["Ga", "4b", 0.5, 0.5, 0.5]], "relaxed_in": "r²SCAN", "starting_structure": "a calculated one from the Open Quantum Materials Database"}, "values": {"mean_charges_e": {"Mg": 1.59, "Co": -0.6, "Ni": -0.84, "Ga": -0.14}, "mean_basin_volumes_Å3": {"Mg": 4.9, "Co": 15.2, "Ni": 15.7, "Ga": 14.6}}, "ground_state": {"method": "r²SCAN", "program": "our DFT code", "energy_above_hull_meV_per_atom": 94, "magnetic_order": "antiferromagnetic"}, "run_times": {"this_property": ["Our DFT code, r²SCAN single point with Bader charges (8 atoms, 864 k-points, spin-polarised): 2.6 min on 4 vCPUs (AMD EPYC)."]}}